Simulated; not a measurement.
{"formula": "Ca2LuRuO6", "space_group": "P2_1/c", "property": "Bader charges", "method": {"name": "r²SCAN, with Bader's analysis of the density", "program": "our DFT code", "known_error": "In our tests on over 100 crystals, our DFT code's and VASP's mean charges of an element differed by 0.01 e in the median, and by about 0.3 e at most, in perchlorates, where our DFT code's match a calculation with all the electrons."}, "notes": ["A Bader charge is not an oxidation state: in a salt it's usually smaller, and in an alloy it also counts how the atoms share the space.", "Our own script averages the atoms' charges, and gives any maximum of the density on a bond between two like atoms of a non-metal or metalloid to those atoms.", "The remaining notes are on the crystal's structure and ground state.", "r²SCAN can choose the wrong magnetic order, or give one to a crystal that really has none."], "caution": "The crystal's structure or ground state is in some doubt; see the notes after the results.", "structure": {"cell": {"a": 5.507, "b": 5.71, "c": 9.599, "beta": 124.59}, "sites": [["Ca", "4e", 0.2649, 0.056, 0.7494], ["Lu", "2a", 0, 0, 0], ["Ru", "2d", 0.5, 0, 0.5], ["O", "4e", 0.1609, 0.0386, 0.2651], ["O", "4e", 0.2659, 0.6888, 0.0523], ["O", "4e", 0.3746, 0.2156, 0.0578]], "relaxed_in": "r²SCAN", "starting_structure": "a calculated one from the Open Quantum Materials Database"}, "values": {"mean_charges_e": {"Ca": 1.6, "Lu": 2.17, "Ru": 2.15, "O": -1.25}, "mean_basin_volumes_Å3": {"Ca": 11.7, "Lu": 11.4, "Ru": 9.7, "O": 13.3}}, "ground_state": {"method": "r²SCAN", "program": "our DFT code", "energy_above_hull_meV_per_atom": 0, "magnetic_order": "antiferromagnetic"}, "notes_on_the_results": {"notes": ["The remaining notes are on the crystal's structure and ground state.", "Learned potentials relaxed some other structures of this formula and put them higher, and DFT didn't calculate them, so one may still be lower.", "Without a U, the gap in r²SCAN of a compound with moments on an open d shell can be several times too narrow.", "The ground state leaves out spin–orbit coupling, which is strong on Ru, and can change or remove the moments, and with them the order and any gap."]}, "run_times": {"this_property": ["Our DFT code, r²SCAN single point with Bader charges (20 atoms, 150 k-points, spin-polarised): 37 s on 16 vCPUs (AMD EPYC)."]}}